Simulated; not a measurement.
{"formula": "C2H6MnO6S", "space_group": "Fddd", "property": "magnetocrystalline anisotropy and orbital moments", "method": {"name": "r²SCAN with spin–orbit coupling, in the projected form, by second variation, without the spins' canting", "program": "dft", "known_error": "On insulators with first-row d³ or high-spin d⁵ ions in our tests, it missed the measured anisotropy by up to 0.35 meV per magnetic atom. On eight of those in the DFT code, second variation missed by up to 0.13 meV, which was half of that crystal's measured value, and gave the wrong sign for one with a tiny anisotropy. r²SCAN has no unique form for spins that can tilt. On 60 random magnets with small cells, in the DFT code but with older PAW data and coarser k-meshes, the spin–orbit part in its multicollinear form, which we trust less, differed from the projected form's by a median of 21%, and had the other sign for 6."}, "notes": ["Spin–orbit coupling is added to the collinear state by second variation. In r²SCAN the spin moments within atomic spheres are Mn ±4.26 μB. This calculation leaves out the U, so its moments and gap differ from the ground state's. Without spin–orbit coupling, and on a rough k-mesh, the gap is about 4.1 eV.", "The anisotropy is for 0 K, and includes the dipolar energy.", "The remaining notes are on the crystal's structure and ground state.", "In our tests on oxides of divalent Mn or Ni, the gap in r²SCAN with a U was mostly too narrow, by up to 1.8 eV.", "r²SCAN+U+rVV10 can choose the wrong magnetic order, or give one to a crystal that really has none."], "caution": "Some of these results are doubtful; see the notes after them.", "structure": {"origin_choice": 2, "cell": {"a": 12.4, "b": 13.264, "c": 13.998}, "sites": [["Mn", "16g", 0.125, 0.125, 0.3071], ["H", "32h", 0.0182, 0.3615, 0.7748], ["H", "32h", 0.0554, 0.0233, 0.5945], ["H", "32h", 0.0784, 0.2769, 0.4367], ["C", "32h", 0.0107, 0.282, 0.7939], ["O", "32h", 0.0468, 0.35, 0.1766], ["O", "32h", 0.0663, 0.0279, 0.1947], ["O", "32h", 0.106, 0.0011, 0.4084], ["S", "16f", 0.125, 0.2862, 0.125]], "relaxed_in": "r²SCAN+U+rVV10 (U = 1.7 eV on Mn)", "starting_structure": "a measured one from the Crystallography Open Database"}, "values": {"anisotropy_constant_MJ_per_m3": 0.013, "anisotropy_energy_meV_per_magnetic_atom": 0.012, "easy_axis": "a", "hard_axis": "b", "direction_is_clear_of_the_known_error": false}, "ground_state": {"method": "r²SCAN+U+rVV10", "program": "dft", "energy_above_hull_meV_per_atom": 138, "magnetic_order": "antiferromagnetic"}, "notes_on_the_results": {"notes": ["In the calculated order, spins are opposed in all of the Mn–Mn pairs at 4.81 Å and in all at 5.10 Å. The real crystal's pattern can be another.", "The easiest direction comes out as a. Spins along c cost 0.0121 meV per magnetic atom more, and along b, the hardest, 0.0129. The barrier between the first two is K = 0.0135 MJ/m³. K is less than semilocal functionals usually miss by in an insulator, so which direction is easier isn't settled.", "In meV per magnetic atom, the energy along c less that along a is made of +0.0124 from spin–orbit coupling in second variation and −0.0003 from the dipolar fields between the atoms (without a sample's shape). Half the change in each element's spin–orbit energy is Mn +0.0064, H +0.0000, C +0.0000, O +0.0039, S +0.0018. That splits what two elements cause together equally between them, and would add up to the first part if second order were exact.", "Orbital moments projected on orthogonalised (Löwdin) atomic orbitals are all under 0.002 μB.", "The dipolar part is summed over the spin density of the run without spin–orbit coupling. It leaves out each atom's field on itself, taking an atom to be all the points that lie nearest to it. With touching spheres as the atoms, it would be −0.0025 meV per magnetic atom, in place of −0.0003.", "In its projected form, r²SCAN sees the spin density only along the direction that is being tested, so a tilt of the spins away from that direction has no exchange field. Symmetry lets the spins cant when they lie along some of these directions. The projected form leaves out the energy of that canting, which can exceed the whole anisotropy, and reverse its sign. Second variation in the multicollinear form, which includes canting but can also give an ion a false anisotropy, above all one of spin ½, would make the whole energy along c less that along a +0.0201 meV per magnetic atom, in place of +0.0121.", "The finest k-mesh has 128 points, with a smearing of 0.05 eV. The directions are compared by their free energies at that smearing. The PAW data and the cutoff, of 594 eV, are the defaults of the DFT code."]}, "run_times": {"this_property": ["r²SCAN single point (64 atoms, 16 k-points, spin-polarised): 30 s on 8 vCPUs (Intel Xeon).", "NumPy and SciPy, dipolar sum over the spin density: 60 s on 8 vCPUs (Intel Xeon).", "r²SCAN single point with force-theorem magnetic anisotropy, continued from the converged state, 3 runs (64 atoms, 16 k-points, spin-polarised): from 56 s to 4.9 min (128-point k-mesh for the non-self-consistent bands) on 8 vCPUs (Intel Xeon), summing to 8.4 min.", "Together these used 79 vCPU-minutes."]}}